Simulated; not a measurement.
{"formula": "CsGd2CuSeS3", "space_group": "Cmcm", "property": "refractive index and optical absorption", "method": {"name": "r²SCAN+rVV10 by independent particles, moved to HSE06's gap, without excitons, local fields, phonons or spin–orbit coupling", "program": "dft", "known_error": "We have no test on magnets, and in our tests on 54 other crystals with direct gaps over 1.2 eV, it missed the refractive index measured below the gap by 3% on average."}, "notes": ["In a magnet one shift for all transitions is crude, and those within an ion's own shell, which colour many such crystals, are missing. r²SCAN+rVV10 misplaces the f levels of Gd, so the transitions from or to them are unreliable.", "The onsets share the error of HSE06's gap. In our tests on 80 compounds of Cu or Ag, HSE06 missed the measured gap by 0.35 eV on average, and was usually too narrow.", "Coordinates of k are in the reciprocal axes of the conventional cell.", "The remaining notes are on the crystal's structure and ground state.", "The gap in r²SCAN+rVV10 is typically 20 to 30% too narrow, by our tests.", "r²SCAN+rVV10 can choose the wrong magnetic order, or give one to a crystal that really has none."], "structure": {"cell": {"a": 4.064, "b": 14.26, "c": 13.893}, "sites": [["Cs", "4c", 0, 0.1014, 0.25], ["Gd", "8f", 0, 0.3608, 0.0624], ["Cu", "4c", 0, 0.829, 0.25], ["Se", "4a", 0, 0, 0], ["S", "4c", 0, 0.4129, 0.25], ["S", "8f", 0, 0.2588, 0.6084]], "relaxed_in": "r²SCAN+rVV10", "starting_structure": "a calculated one from the Open Quantum Materials Database"}, "values": {"refractive_index_at_long_wavelengths": 2.43, "electronic_permittivity": 5.91, "refractive_index_at_589_nm": 2.61, "refractive_index_at_589_nm_by_polarisation": {"along a": 2.64, "along b": 2.52, "along c": 2.68}, "birefringence_at_long_wavelengths": 0.116, "birefringence_at_589_nm": 0.163, "abbe_number": null, "onset_of_direct_absorption_at_1_per_μm_eV": 2.84, "onset_above_band_gap_eV": 0.78, "onset_of_direct_absorption_at_10_per_μm_eV": 3.32, "direct_absorption_at_589_nm_per_μm": 0, "efficiency_of_an_ideal_solar_cell_0.5_μm_thick_by_direct_absorption_percent": 9.4}, "ground_state": {"method": "r²SCAN+rVV10", "program": "dft", "energy_above_hull_meV_per_atom": 0, "magnetic_order": "antiferromagnetic"}, "notes_on_the_results": {"notes": ["Every transition is moved up by 0.76 eV, which makes the least direct gap 2.11 eV, as in HSE06. The band gap in HSE06 is 2.06 eV, and without phonons nothing is absorbed between the two.", "The transition across r²SCAN+rVV10's least direct gap, at the zone-boundary point k = (0, 1, 0), is forbidden or nearly so: its Kane energy 2|p|²/m is under 0.01 eV. The first transition at that point whose mean Kane energy is 1 eV or more lies 1.56 eV higher.", "Direct absorption that is under 1 per μm, but can still matter in a thick piece, begins at the least direct gap of 2.11 eV.", "Some polarisation reaches 1 per μm at 2.79 eV, and at 2.92 eV all of them do, a spread of 0.13 eV. By axis, it is first reached at 2.92 eV along a, 2.91 eV along b and 2.79 eV along c.", "Up to 9 eV, the mean ε₂, smoothed by 0.1 eV, has peaks of 7.1 at 4.3 eV, 6.3 at 5.0 eV, 6.5 at 6.9 eV and 6.5 at 8.4 eV.", "The mean index rises by 0.1584 from 656 to 486 nm, for an Abbe number of 10.2, which doesn't count, since the crystal absorbs at or near those wavelengths.", "Sunlight (AM1.5G) offers 13.4 mA/cm² above the band gap of 2.06 eV, of which a film 500 nm thick on a mirror, with no reflection at its front, absorbs 5.9 by direct transitions. With only the radiative loss of a perfect absorber with that gap, a film's efficiency would be 9.4%."]}, "run_times": {"this_property": ["HSE06 single point with band energies (16 atoms, 24 k-points, bands at 3 k-points, spin-polarised): 2.1 min on 16 vCPUs (Intel Xeon).", "r²SCAN+rVV10 single point with independent-particle optics (16 atoms, 96 k-points, 220 bands, k·p interpolation between the k-points, spin-polarised): 3.1 min on 16 vCPUs (Intel Xeon).", "r²SCAN+rVV10 single point with independent-particle optics (16 atoms, 96 k-points, 1 k-point for the optics, 73 empty bands, spin-polarised): 2.9 min on 16 vCPUs (Intel Xeon).", "Together these used 2.2 vCPU-hours."]}}